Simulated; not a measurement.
{"formula": "Ce4N2S3", "space_group": "C2/m", "property": "plasma frequency and Fermi velocity", "method": {"name": "r²SCAN", "program": "The DFT code and BoltzTraP2 26.3.1", "known_error": "In our tests on 28 metals, its plasma frequencies missed the measured ones by 13% in the median and were mostly too high, most of all in the magnets Fe and FeSn, at 1.7 and 2.6 times the measured."}, "notes": ["BoltzTraP2 interpolated the bands from 706 irreducible k-points. The sums over the Fermi surface are at 300 K, without spin–orbit coupling. The plasma frequency is Drude's, unscreened. All electrons are taken to have one mean free path λ, which isn't calculated. Correlations that make electrons heavier are left out.", "These are the figures of the magnetic order that is given, and can change much with that order.", "Where Ce's 4f states lie at the Fermi level, their correlation can make the real velocity and plasma frequency far lower.", "The remaining notes are on the crystal's structure and ground state.", "r²SCAN leaves the 4f electron of trivalent Ce at the Fermi level, which can make an insulator a metal. A partly filled 4f shell has several states in r²SCAN, and a calculation can end in one that is up to 0.1 eV per atom above the lowest.", "r²SCAN can give a metal moments that are too large, or that the real one lacks, and can choose the wrong order."], "caution": "The crystal's structure or ground state is in some doubt; see the notes after the results.", "values": {"plasma_frequency_eV": 0.81, "rms_fermi_velocity_1e5_m_per_s": 0.92, "resistivity_times_mean_free_path_1e-16_ohm_m2": 109, "lowest_plasma_frequency_eV": 0.49, "highest_plasma_frequency_eV": 1.1, "resistivity_times_mean_free_path_along_best_axis_1e-16_ohm_m2": 72.9, "resistivity_times_mean_free_path_along_worst_axis_1e-16_ohm_m2": 209, "spin_polarisation_of_current_percent": -23}, "structure": {"cell": {"a": 13.535, "b": 4.002, "c": 10.437, "beta": 130.76}, "sites": [["Ce", "4i", 0.2511, 0, 0.3571], ["Ce", "4i", 0.4355, 0, 0.1379], ["N", "4i", 0.3497, 0, 0.6392], ["S", "2a", 0, 0, 0], ["S", "4i", 0.1645, 0, 0.7739]], "relaxed_in": "r²SCAN", "starting_structure": "a calculated one, made by putting other elements into a structure from the Materials Project or the Crystallography Open Database and relaxing it with the learned potential PET-OMat"}, "ground_state": {"method": "r²SCAN", "program": "dft", "energy_above_hull_meV_per_atom": 0, "magnetic_order": "ferromagnetic", "kind_of_order_is_decided_in_this_method": false}, "notes_on_the_results": {"notes": ["The plasma frequency is 1.10 eV along b, 0.72 along [10−1] and 0.49 at 20° from [101], with a root mean square of 0.81.", "The resistivity times λ is 72.9 × 10⁻¹⁶ Ω m² along b, 110 at 13° from c and 209 at 13° from the normal to the bc plane, with a harmonic mean of 109.", "The mean plasma frequency is 0.50 eV for the majority spin and 0.64 eV for the minority spin, which add in squares. In these sums the two spins have 0.66 and 0.05 states per eV and atom, with root-mean-square velocities of 0.59 and 2.64 × 10⁵ m/s. With one relaxation time, the current's spin polarisation is 23%, in favour of the minority spin.", "The remaining notes are on the crystal's structure and ground state.", "The magnetic order is undecided, since the lowest states are too close to rank with confidence."]}, "run_times": {"this_property": ["r²SCAN single point with band energies, 5 runs (9 atoms, 480 k-points, spin-polarised): from 2.3 min (bands at 104 k-points) to 7.8 min (bands at 706 k-points) on 16 vCPUs, summing to 21 min.", "BoltzTraP2, band interpolation and Boltzmann transport, 3 runs (9 atoms, 7 bands): from 3 s (104 irreducible k-points) to 6 s (706 irreducible k-points) on 4 vCPUs (AMD EPYC), summing to 13 s.", "Together these used 5.7 vCPU-hours."]}}